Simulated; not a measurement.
{"material": "amorphous SiO₂/largely crystalline HfO₂ with an oxide layer of U, at 3.6×10¹⁴ cations/cm²", "family": "thinner and thicker dipole layers between amorphous silica and largely crystalline hafnia", "design": {"dopant": "U", "codopant": null, "share": 50, "cations": 4}, "added_cations_1e14_per_cm2": {"U": 3.63}, "method": "Learned potentials made this structure. NEP89 quenched the two films, and PET-MAD relaxed them, and then, with every mass set to 25 u, melted the middle of the stack at 5000 K, held it at 3200 K for 4.5 ps, cooled it to 1400 K in 9 ps and then to 100 K, and relaxed it. r²SCAN at 500 eV (PAW, Γ point, dipole correction) then relaxed it for up to 12 steps, towards 0.12 eV/Å. Atoms tagged 0 stayed where the potentials put them, and those tagged 2 moved as one body. The undoped stacks' and crystalline oxides' values were calculated beforehand in the DFT code, with the same PAW files. A threshold shift is the vacuum step of a blank, which is the same stack with a layer of HfO₂, less this stack's. The blank's layer has as many cations as this one. What HSE06 adds to the blank is taken from a blank with eight. No cell was tested for whether bonds still join the silica to the hafnia.", "check_against_measurements": "At this dose the method failed its check. With La, Al and Y, mean shifts from the blank were 0.165 V off, where predicting no shift gives 0.166, though the three came out in the measured order. From the stack with no layer, which wasn't the check's zero, they were 0.05 V off. The measured values were interpolated or scaled from other doses, and the other elements and quantities are unchecked at this one. No measured shift was compared for U.", "limits": "There is no silicon channel, gate metal or fixed charge, and the layer was put at the interface by hand. The potentials have no explicit long-range electrostatics. PET-MAD's energies favour large dipoles more than r²SCAN's do, so it probably exaggerates differences between layers. The slab's free faces can set its gap. The melt's height is fixed by an assumed volume for each oxide, which the added thickness mostly repeats.", "note": "This is one small glass. Its step scatters from glass to glass by 0.6 to 1.2 V, depending on the layer, so only the mean of many is a prediction. A state's shares are as the DFT code divides it among the atoms, and another division would give other shares.", "zero_of_the_shifts": "The blank only adds HfO₂ to HfO₂, which should shift nothing, yet its vacuum step lies 0.21 ± 0.05 V from that of the stack with no layer, for an unknown cause. So the zero of these shifts is unsure by about that much, and those from the blank were mostly more negative than the measured ones.", "threshold_shift_of_all_cells_V": {"mean": -0.295, "standard_error": 0.068, "cells": 122, "mean_from_the_stack_with_no_layer": -0.094}, "r2SCAN": {"vacuum_step_hafnia_less_silica_eV": -1.492, "slab_gap_eV": 1.99, "highest_filled_state_shares": {"Si": 0.0, "O": 0.9, "Hf": 0.03, "U": 0.07}, "lowest_empty_state_shares": {"Si": 0.0, "O": 0.11, "Hf": 0.0, "U": 0.89}, "threshold_shift_V": 0.31, "largest_force_left_eV_per_angstrom": 0.107, "dopants": {"U": {"effective_coordination_number": 5.48, "oxygen_bond_angstrom": 2.093, "share_of_its_oxygens_on_Si": 0.18, "share_of_its_oxygens_on_Hf": 0.77}}, "Si_O_Si_bridges": 43, "oxygens_on_one_Si": 10, "O_O_bonds": 0}, "structure_from_the_learned_potentials": {"cell_angstrom": [10.5, 10.5, 29.0], "elements": "Si Si O O O Si O Si Si O O Si O O Si O O O O O O Si O O Si Si Si Si O O O Si O O O O Si O Si O O O O O Si O O O Si O O Si O Si O O Si O O O Si O Si O O O O O Si O Si O O O O Hf O Hf O Hf O O Hf O Hf Hf O O Hf O O O Hf O Hf O Hf O O O Hf O Hf O Hf Hf O Hf O O O O O O O O O O O O Hf O O O O Hf Hf O O Hf O O O Hf Hf Hf O Hf O O Hf O O O O O O O O U U O U O O U O O O O", "tags": "0110110001000111101101101011110110011101111111001001001110100000110001002121111122221222211212122111112211122121112121212212121212222122211122111111111111111111", "positions_angstrom": [[5.265, 9.789, 6.429], [7.548, 5.77, 9.492], [9.725, 5.802, 17.588], [4.364, 3.748, 6.834], [8.592, 5.218, 10.595], [1.157, 6.16, 12.613], [2.082, 4.79, 7.484], [4.171, 7.804, 8.442], [0.012, 1.104, 7.156], [2.502, 9.866, 15.747], [4.382, 6.175, 8.162], [0.307, 8.926, 6.164], [2.952, 1.602, 7.639], [9.5, 1.767, 13.477], [8.624, 9.51, 11.125], [7.451, 3.265, 14.34], [0.672, 7.538, 16.051], [5.263, 8.869, 7.806], [3.692, 1.705, 12.083], [7.012, 9.172, 11.156], [6.665, 4.502, 8.955], [3.49, 8.096, 11.585], [1.793, 2.926, 9.378], [0.81, 10.486, 6.268], [5.936, 3.754, 14.682], [8.231, 9.89, 6.401], [10.04, 1.564, 11.954], [6.477, 7.679, 11.585], [1.359, 5.231, 13.904], [3.002, 9.554, 12.114], [0.596, 0.721, 8.654], [6.161, 10.261, 14.929], [2.475, 6.949, 12.03], [3.448, 6.298, 5.793], [4.139, 8.991, 5.503], [8.615, 1.796, 16.186], [2.623, 0.569, 11.658], [8.888, 6.239, 15.053], [2.056, 1.378, 8.972], [9.031, 9.259, 12.703], [9.252, 8.478, 9.998], [1.832, 5.093, 16.943], [6.5, 6.783, 10.226], [0.411, 3.643, 18.473], [10.033, 4.461, 10.559], [6.27, 2.595, 11.201], [1.498, 8.148, 5.373], [10.365, 4.466, 8.961], [8.298, 1.885, 14.581], [6.758, 9.815, 5.742], [2.825, 8.132, 7.584], [5.77, 3.458, 9.867], [8.307, 6.558, 8.254], [2.994, 7.885, 5.976], [3.878, 8.084, 10.005], [2.788, 0.469, 10.041], [4.792, 2.888, 11.954], [8.932, 0.849, 6.793], [9.134, 0.542, 11.014], [9.318, 9.075, 5.475], [3.603, 5.219, 7.054], [0.397, 2.699, 7.045], [4.455, 2.186, 7.44], [5.073, 0.924, 6.603], [4.464, 4.006, 10.744], [0.646, 5.305, 11.333], [5.297, 2.321, 8.839], [10.45, 8.149, 7.583], [1.056, 3.74, 8.154], [4.961, 7.73, 12.304], [9.045, 8.014, 8.412], [8.076, 9.159, 7.834], [2.166, 5.718, 23.567], [0.711, 7.496, 18.717], [9.162, 5.718, 23.564], [0.511, 0.336, 19.44], [3.849, 9.833, 17.862], [5.091, 7.153, 14.708], [3.128, 7.207, 18.328], [7.716, 0.534, 19.526], [9.155, 2.908, 23.623], [2.16, 0.467, 23.573], [0.413, 1.759, 23.201], [0.416, 0.506, 21.618], [7.43, 5.95, 19.34], [9.168, 9.597, 22.104], [9.166, 0.469, 23.575], [0.412, 3.232, 21.815], [3.914, 7.007, 23.199], [5.796, 5.34, 14.956], [3.18, 7.324, 14.904], [5.663, 8.157, 23.626], [5.952, 8.753, 18.016], [5.659, 0.467, 23.56], [0.452, 5.522, 15.68], [7.421, 0.5, 21.617], [2.164, 4.345, 22.096], [8.993, 4.524, 19.91], [4.966, 7.781, 16.566], [9.466, 1.629, 19.045], [5.703, 3.417, 17.945], [2.045, 1.7, 19.235], [9.159, 4.343, 22.098], [7.4, 5.754, 21.617], [0.246, 5.626, 19.37], [3.721, 0.472, 19.518], [9.037, 7.094, 19.726], [5.656, 4.347, 22.1], [2.166, 2.91, 23.624], [8.974, 8.855, 15.92], [2.164, 8.16, 23.625], [0.022, 7.227, 13.042], [2.526, 2.231, 16.305], [4.348, 1.902, 18.212], [7.418, 8.478, 21.814], [7.755, 9.671, 18.142], [5.659, 5.715, 23.578], [7.104, 2.203, 18.658], [3.902, 0.498, 21.612], [2.207, 4.854, 19.918], [5.664, 9.589, 22.096], [5.656, 2.908, 23.624], [2.188, 9.742, 20.033], [3.915, 8.474, 21.806], [4.962, 3.465, 13.423], [3.908, 1.758, 23.193], [4.049, 5.856, 19.52], [3.911, 3.222, 21.799], [5.712, 4.559, 19.92], [7.413, 7.007, 23.201], [0.416, 8.478, 21.804], [0.418, 5.755, 21.612], [7.406, 3.228, 21.805], [2.376, 3.375, 17.871], [0.416, 7.011, 23.195], [2.165, 9.596, 22.098], [3.918, 5.751, 21.615], [3.933, 0.843, 16.24], [4.065, 4.577, 17.98], [5.701, 10.092, 19.822], [7.409, 1.761, 23.195], [9.169, 8.158, 23.627], [9.979, 3.779, 15.993], [5.65, 7.175, 19.449], [4.732, 0.368, 14.459], [0.339, 9.767, 17.78], [9.306, 9.808, 20.074], [1.095, 1.011, 12.022], [6.458, 8.701, 14.514], [8.816, 7.844, 14.093], [2.539, 8.231, 16.772], [7.324, 4.603, 17.706], [9.464, 8.137, 17.816], [7.373, 0.593, 14.276], [7.476, 7.302, 17.709], [9.077, 3.251, 17.657], [5.438, 2.887, 15.985], [5.931, 10.393, 16.545], [9.934, 2.976, 11.179], [7.382, 6.982, 12.705]]}, "structure_after_r2SCAN": {"cell_angstrom": [10.5, 10.5, 29.0], "elements": "Si Si O O O Si O Si Si O O Si O O Si O O O O O O Si O O Si Si Si Si O O O Si O O O O Si O Si O O O O O Si O O O Si O O Si O Si O O Si O O O Si O Si O O O O O Si O Si O O O O Hf O Hf O Hf O O Hf O Hf Hf O O Hf O O O Hf O Hf O Hf O O O Hf O Hf O Hf Hf O Hf O O O O O O O O O O O O Hf O O O O Hf Hf O O Hf O O O Hf Hf Hf O Hf O O Hf O O O O O O O O U U O U O O U O O O O", "tags": "0110110001000111101101101011110110011101111111001001001110100000110001002121111122221222211212122111112211122121112121212212121212222122211122111111111111111111", "positions_angstrom": [[5.265, 9.789, 6.429], [7.592, 5.742, 9.496], [10.342, 5.495, 17.462], [4.364, 3.748, 6.834], [8.646, 5.201, 10.608], [1.466, 6.035, 12.501], [2.082, 4.79, 7.484], [4.171, 7.804, 8.442], [0.012, 1.104, 7.156], [3.058, 9.713, 15.701], [4.382, 6.175, 8.162], [0.307, 8.926, 6.164], [2.952, 1.602, 7.639], [9.864, 1.876, 13.49], [8.789, 9.478, 11.161], [7.67, 3.246, 13.996], [1.216, 7.393, 15.963], [5.263, 8.869, 7.806], [3.842, 1.643, 12.089], [7.188, 9.148, 11.266], [6.665, 4.502, 8.955], [3.672, 8.094, 11.581], [1.797, 2.925, 9.377], [0.81, 10.486, 6.268], [6.211, 3.698, 14.552], [8.231, 9.89, 6.401], [10.22, 1.572, 11.937], [6.654, 7.651, 11.635], [1.787, 5.091, 13.748], [3.117, 9.525, 12.1], [0.596, 0.721, 8.654], [6.676, 10.212, 14.864], [2.739, 6.852, 11.918], [3.448, 6.298, 5.793], [4.139, 8.991, 5.503], [8.777, 2.152, 16.095], [2.764, 0.539, 11.617], [9.453, 6.034, 14.955], [2.056, 1.378, 8.972], [9.326, 9.093, 12.662], [9.328, 8.47, 9.981], [2.484, 5.045, 16.881], [6.601, 6.776, 10.276], [1.117, 3.529, 18.488], [10.089, 4.445, 10.553], [6.347, 2.581, 11.166], [1.498, 8.148, 5.373], [10.365, 4.466, 8.961], [8.585, 1.991, 14.473], [6.758, 9.815, 5.742], [2.825, 8.132, 7.584], [5.794, 3.445, 9.858], [8.307, 6.558, 8.254], [2.994, 7.885, 5.976], [4.005, 8.123, 10.003], [2.863, 0.474, 10.0], [4.895, 2.862, 11.952], [8.932, 0.849, 6.793], [9.257, 0.52, 11.106], [9.318, 9.075, 5.475], [3.603, 5.219, 7.054], [0.397, 2.699, 7.045], [4.455, 2.186, 7.44], [5.073, 0.924, 6.603], [4.506, 3.982, 10.77], [0.768, 5.25, 11.275], [5.297, 2.321, 8.839], [10.45, 8.149, 7.583], [1.056, 3.74, 8.154], [5.139, 7.776, 12.325], [9.045, 8.014, 8.412], [8.076, 9.159, 7.834], [2.856, 5.644, 23.458], [1.41, 7.304, 18.486], [9.852, 5.644, 23.454], [1.166, 0.304, 19.352], [4.435, 9.728, 17.777], [5.592, 7.082, 14.587], [3.86, 7.166, 18.318], [8.342, 0.462, 19.408], [9.845, 2.835, 23.514], [2.851, 0.394, 23.464], [1.103, 1.686, 23.092], [1.107, 0.432, 21.508], [8.057, 5.851, 19.269], [9.858, 9.523, 21.994], [9.857, 0.396, 23.466], [1.102, 3.159, 21.706], [4.604, 6.934, 23.09], [6.18, 5.257, 14.933], [3.674, 7.151, 14.892], [6.353, 8.084, 23.517], [6.532, 8.661, 17.905], [6.349, 0.394, 23.45], [1.077, 5.37, 15.599], [8.111, 0.427, 21.508], [2.855, 4.272, 21.986], [9.667, 4.453, 19.809], [5.561, 7.713, 16.447], [10.076, 1.464, 18.719], [6.358, 3.271, 17.794], [2.698, 1.632, 19.19], [9.849, 4.27, 21.988], [8.09, 5.68, 21.508], [0.967, 5.516, 19.28], [4.376, 0.377, 19.418], [9.747, 7.007, 19.583], [6.347, 4.274, 21.99], [2.856, 2.836, 23.515], [9.545, 8.716, 15.762], [2.854, 8.086, 23.516], [0.392, 7.143, 12.991], [3.05, 2.112, 16.252], [4.924, 1.822, 18.1], [8.108, 8.405, 21.705], [8.355, 9.595, 17.992], [6.349, 5.642, 23.468], [7.617, 2.144, 18.794], [4.592, 0.425, 21.503], [2.898, 4.781, 19.826], [6.354, 9.516, 21.987], [6.346, 2.834, 23.515], [2.823, 9.673, 19.923], [4.605, 8.401, 21.697], [5.087, 3.468, 13.414], [4.599, 1.685, 23.084], [4.733, 5.765, 19.42], [4.601, 3.148, 21.689], [6.405, 4.5, 19.825], [8.103, 6.934, 23.092], [1.107, 8.405, 21.695], [1.108, 5.682, 21.503], [8.096, 3.154, 21.695], [3.051, 3.277, 17.796], [1.107, 6.938, 23.086], [2.855, 9.522, 21.988], [4.608, 5.678, 21.506], [4.446, 0.725, 16.16], [4.75, 4.467, 17.898], [6.352, 9.989, 19.703], [8.099, 1.688, 23.086], [9.859, 8.084, 23.518], [10.843, 3.489, 15.933], [6.341, 7.099, 19.352], [5.235, 0.265, 14.373], [1.005, 9.626, 17.698], [9.974, 9.716, 19.936], [1.248, 0.997, 11.964], [6.983, 8.662, 14.472], [9.201, 7.662, 14.047], [3.053, 8.066, 16.728], [7.936, 4.534, 17.634], [10.052, 8.13, 17.786], [7.863, 0.575, 14.234], [8.151, 7.197, 17.618], [9.774, 3.316, 17.561], [5.887, 2.767, 15.857], [6.48, 10.356, 16.478], [10.013, 2.953, 11.136], [7.465, 6.877, 12.8]]}, "run_times": ["melt and quench of 2 cells with the learned potential PET-MAD, 64 runs (160 atoms): 1,976 to 4,891 s each on 4 vCPUs (AMD EPYC, Intel Xeon).", "r²SCAN relaxation, 128 runs (160 atoms): 357 to 4,882 s each on 16 vCPUs (AMD EPYC, Intel Xeon).", "HSE06 single point, 4 runs (160 atoms): 571 to 777 s each on 16 vCPUs (AMD EPYC)."]}